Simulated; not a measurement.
{"formula": "RbF", "space_group": "Fm-3m", "property": "the electronic and static permittivities, Born charges and optical vibrations at Γ", "method": {"name": "the dielectric response, starting from the crystal as relaxed in PBE", "program": "our DFT code", "run_in": "PBE", "as_run": ["Our DFT code calculated the response to a field and the vibrations at Γ by perturbation theory in PBE, for the relaxed crystal."], "by_quantity": ["birefringence: PBE, of the electrons alone, at long wavelengths; in size", "refractive index: PBE, of the electrons alone, at long wavelengths"], "in_general": "Perturbation theory gives the electronic permittivity and, except in most magnets, the Born charges. Where it can't take the ground state's functional, another stands in. Harmonic vibrations give the ions' part. Against measurements, r²SCAN's electronic permittivity was typically 5% off (HSE06's 2%), at worst 31% high or 66% low, and the top frequency 3%. Across 120 crystals, r²SCAN's static permittivity was typically 4% off below 20, and 21% above. Our DFT code gives the electrons' response and force constants. A repeat uses VASP. Our own scripts take slopes where runs give only forces or Berry phases, impose symmetry and sum rules, find the modes, and apply Gonze and Lee's formulas."}, "notes": ["Our DFT code calculated the response to a field and the vibrations at Γ by perturbation theory in PBE, for the relaxed crystal."], "values": {"electronic_permittivity": 2.06, "static_permittivity": 7.5, "refractive_index": 1.436, "birefringence": 0, "lowest_optical_vibration_at_Γ_in_cm⁻¹": 132, "highest_vibration_at_Γ_without_the_longitudinal_shift_in_cm⁻¹": 132, "highest_vibration_at_Γ_with_the_longitudinal_shift_in_cm⁻¹": 252}, "structure": {"cell": {"a": 5.744}, "sites": [["Rb", "4a", 0, 0, 0], ["F", "4b", 0.5, 0.5, 0.5]], "relaxed_in": "PBE", "starting_structure": "a measured one from the Crystallography Open Database"}, "notes_on_the_results": {"notes": ["Electronic permittivity ε∞, with the ions held: 2.06. Well below the gap and above the vibrations, the mean gives a refractive index of 1.436.", "Born charges in e, as means over directions: Rb +1.19, F −1.19.", "Static permittivity, with the ions free and the cell held: 7.53. The ions' part comes from the vibration at 132 cm⁻¹, whose kinetic energy is 82% F and 18% Rb.", "Optical vibrations at Γ, without the longitudinal shift, in cm⁻¹: 132* (×3). Those marked * are infrared-active. With the field that a long polar wave brings, the highest frequency in any direction is 252 cm⁻¹."]}, "run_times": {"this_calculation": ["Our DFT code, PBE DFPT Γ-point phonons, permittivity and Born charges with their ground state (2 atoms, 6×6×6 k-mesh): 2 s on 4 vCPUs (AMD EPYC)."]}}